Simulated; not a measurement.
{"formula": "CuI", "space_group": "F-43m", "property": "the electronic and static permittivities, Born charges and optical vibrations at Γ", "method": {"name": "the dielectric response, starting from the crystal as relaxed in r²SCAN", "program": "our DFT code", "run_in": "r²SCAN", "as_run": ["Our DFT code calculated the response to a field and the vibrations at Γ by perturbation theory in r²SCAN, for the relaxed crystal. The k-mesh may be coarse for the vibrations. It wasn't refined further, since a small error in their forces would change the static permittivity by under 4%."], "by_quantity": ["birefringence: r²SCAN, of the electrons alone, at long wavelengths; in size", "refractive index: r²SCAN, of the electrons alone, at long wavelengths"], "in_general": "Perturbation theory gives the electronic permittivity and, except in most magnets, the Born charges. Where it can't take the ground state's functional, another stands in. Harmonic vibrations give the ions' part. Against measurements, r²SCAN's electronic permittivity was typically 5% off (HSE06's 2%), at worst 31% high or 66% low, and the top frequency 3%. Across 120 crystals, r²SCAN's static permittivity was typically 4% off below 20, and 21% above. Our DFT code gives the electrons' response and force constants. A repeat uses VASP. Our own scripts take slopes where runs give only forces or Berry phases, impose symmetry and sum rules, find the modes, and apply Gonze and Lee's formulas."}, "notes": ["Our DFT code calculated the response to a field and the vibrations at Γ by perturbation theory in r²SCAN, for the relaxed crystal. The k-mesh may be coarse for the vibrations. It wasn't refined further, since a small error in their forces would change the static permittivity by under 4%."], "values": {"electronic_permittivity": 5.7, "static_permittivity": 7.1, "refractive_index": 2.387, "birefringence": 0, "lowest_optical_vibration_at_Γ_in_cm⁻¹": 130, "highest_vibration_at_Γ_without_the_longitudinal_shift_in_cm⁻¹": 130, "highest_vibration_at_Γ_with_the_longitudinal_shift_in_cm⁻¹": 144}, "structure": {"cell": {"a": 6.023}, "sites": [["Cu", "4a", 0, 0, 0], ["I", "4c", 0.25, 0.25, 0.25]], "relaxed_in": "r²SCAN", "starting_structure": "a measured one from the Crystallography Open Database"}, "notes_on_the_results": {"notes": ["Electronic permittivity ε∞, with the ions held: 5.70. Well below the gap and above the vibrations, the mean gives a refractive index of 2.387.", "Born charges in e, as means over directions: Cu +1.04, I −1.04.", "Static permittivity, with the ions free and the cell held: 7.05. The ions' part comes from the vibration at 130 cm⁻¹, whose kinetic energy is 67% Cu and 33% I.", "Optical vibrations at Γ, without the longitudinal shift, in cm⁻¹: 130* (×3). Those marked * are infrared-active. With the field that a long polar wave brings, the highest frequency in any direction is 144 cm⁻¹."]}, "run_times": {"this_calculation": ["Our DFT code, r²SCAN DFPT Γ-point phonons, permittivity and Born charges with their ground state (2 atoms, 7×7×7 k-mesh, 8×8×8 k-mesh for the field's response in a reduced basis): 41 s on 4 vCPUs (Intel Xeon)."]}}